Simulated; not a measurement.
{"material": "amorphous SiO₂/largely crystalline HfO₂ with an oxide layer of 50% Mg and 50% Ti", "family": "dipole layers between amorphous silica and largely crystalline hafnia", "design": {"dopant": "Mg", "codopant": "Ti", "share": 50}, "added_cations_1e14_per_cm2": {"Mg": 3.63, "Ti": 3.63}, "method": "Learned potentials made this structure. NEP89 quenched the two films, and PET-MAD relaxed them, and then, with every mass set to 25 u, melted the middle of the stack at 5000 K, held it at 3200 K for 4.5 ps, cooled it to 1400 K in 9 ps and then to 100 K, and relaxed it. r²SCAN at 500 eV (PAW, Γ point, dipole correction) then relaxed it for up to 12 steps, towards 0.12 eV/Å. Atoms tagged 0 stayed where the potentials put them, and those tagged 2 moved as one body. The undoped stacks' and crystalline oxides' values were calculated beforehand in the DFT code, with the same PAW files. A threshold shift is the vacuum step of a blank, which is the same stack with a layer of HfO₂, less this stack's.", "check_against_measurements": "This method missed its check: for six elements, differences between mean shifts were 0.32 V off, where 0.25 was allowed and predicting no change gives 0.44. That supports a large change's direction, and not its size. The other quantities are unchecked. Measured with Ti alone, in other stacks: about +0.25 V for 1 nm of its oxide (Maeng et al., Applied Physics Letters 96, 082905, 2010).", "limits": "There is no silicon channel, gate metal or fixed charge, and the layer was put at the interface by hand. The potentials have no explicit long-range electrostatics. PET-MAD's energies favour large dipoles more than r²SCAN's do, so it probably exaggerates differences between layers. The slab's free faces can set its gap. The melt's height is fixed by an assumed volume for each oxide, which the added thickness mostly repeats.", "note": "This is one small glass. Its step scatters from glass to glass by 0.6 to 1.2 V, depending on the layer, so only the mean of many is a prediction. A state's shares are as the DFT code divides it among the atoms, and another division would give other shares.", "zero_of_the_shifts": "The blank only adds HfO₂ to HfO₂, which should shift nothing, yet its vacuum step lies 0.26 ± 0.05 V from that of the stack with no layer, for an unknown cause. So the zero of these shifts is unsure by about that much, and those from the blank were mostly more negative than the measured ones. This layer's mean shift is negative from the blank and positive from the stack with no layer, so the calculation doesn't show which way it moves a threshold.", "threshold_shift_of_all_cells_V": {"mean": -0.203, "standard_error": 0.084, "cells": 128, "mean_from_the_stack_with_no_layer": 0.062}, "r2SCAN": {"vacuum_step_hafnia_less_silica_eV": -1.897, "slab_gap_eV": 3.186, "highest_filled_state_shares": {"Si": 0.01, "O": 0.94, "Hf": 0.04, "Ti": 0.01, "Mg": 0.0}, "lowest_empty_state_shares": {"Si": 0.0, "O": 0.23, "Hf": 0.02, "Ti": 0.74, "Mg": 0.01}, "threshold_shift_V": -0.035, "largest_force_left_eV_per_angstrom": 0.231, "dopants": {"Mg": {"effective_coordination_number": 4.27, "oxygen_bond_angstrom": 2.022, "share_of_its_oxygens_on_Si": 0.5, "share_of_its_oxygens_on_Hf": 0.5}, "Ti": {"effective_coordination_number": 3.97, "oxygen_bond_angstrom": 1.845, "share_of_its_oxygens_on_Si": 0.36, "share_of_its_oxygens_on_Hf": 0.5}}, "Si_O_Si_bridges": 43, "oxygens_on_one_Si": 11, "O_O_bonds": 0}, "structure_from_the_learned_potentials": {"cell_angstrom": [10.5, 10.5, 28.0], "elements": "Si O O O O Si Si O O O Si O Si O O Si Si O Si Si O O O O O O O Si O O Si O O O O O O O Si O Si Si O O Si O Si O O O O Si O O O O Si O O O Si O O Si O O Si O O Si Si Si O Hf Hf O O O O O O O O Hf O Hf O O O O O Hf O Hf O Hf O O O O O Hf Hf O O Hf Hf O O O O O Hf Hf O O O O Hf Hf O O O O Hf Hf O O O O Hf Hf O O Hf Hf O Hf Hf O O O Hf O O O O Ti O Mg Mg Ti Mg O Ti O O Mg Ti O O O O O", "tags": "00000101101101110010101010110010110000110110010101101101111000011010010022122212111111222121212112212111221211122211112212211211122222211221221111111111111111111111", "positions_angstrom": [[2.89, 8.423, 5.603], [7.888, 6.806, 5.952], [8.286, 2.009, 6.93], [9.665, 8.575, 5.455], [4.387, 8.602, 5.028], [9.055, 1.423, 12.03], [6.776, 9.222, 8.485], [4.182, 3.382, 9.557], [0.797, 4.463, 12.924], [8.072, 8.752, 7.621], [10.135, 9.638, 13.638], [9.675, 7.581, 9.908], [1.938, 3.24, 6.67], [6.959, 0.194, 9.088], [6.538, 5.122, 13.404], [9.01, 6.105, 9.708], [1.843, 8.073, 8.145], [3.144, 2.26, 6.191], [6.383, 6.64, 13.869], [1.388, 6.0, 6.145], [6.255, 2.224, 10.408], [4.971, 0.527, 5.438], [0.972, 6.863, 11.674], [1.742, 9.541, 5.246], [9.9, 5.069, 10.603], [8.966, 5.626, 8.14], [7.515, 6.033, 10.426], [10.488, 5.576, 12.054], [0.643, 9.047, 7.603], [0.4, 2.81, 6.366], [0.534, 0.944, 9.858], [2.182, 4.626, 5.908], [4.846, 6.381, 10.645], [8.166, 2.621, 12.626], [7.006, 9.18, 5.193], [5.868, 2.868, 5.882], [1.496, 6.551, 7.677], [10.315, 5.756, 5.848], [0.378, 8.318, 10.789], [6.472, 8.273, 9.746], [8.16, 8.385, 6.027], [6.632, 0.617, 10.598], [8.026, 0.397, 11.325], [10.125, 0.452, 5.976], [8.85, 5.644, 6.516], [2.064, 1.54, 9.873], [0.329, 9.528, 6.066], [1.92, 8.02, 9.781], [4.987, 1.571, 7.942], [10.272, 1.778, 11.058], [3.169, 5.579, 12.887], [9.874, 1.693, 6.947], [0.449, 9.896, 10.186], [5.403, 10.35, 11.306], [2.157, 7.042, 5.168], [6.404, 7.614, 12.46], [6.259, 7.034, 10.796], [2.293, 3.909, 11.025], [9.378, 8.842, 14.803], [5.635, 9.435, 7.358], [4.702, 1.822, 6.349], [6.578, 3.609, 8.244], [3.113, 8.473, 7.22], [2.382, 4.204, 12.643], [10.206, 8.857, 12.24], [1.97, 3.516, 8.255], [2.594, 3.075, 9.686], [10.328, 1.296, 8.432], [8.047, 4.34, 6.052], [5.499, 2.687, 9.007], [7.188, 3.207, 6.774], [5.518, 9.542, 5.745], [3.56, 2.178, 21.144], [0.059, 0.707, 22.537], [3.381, 4.823, 18.699], [7.055, 2.177, 21.149], [5.304, 4.665, 22.914], [5.31, 7.106, 22.965], [5.314, 8.763, 19.312], [5.311, 9.914, 22.91], [3.514, 3.221, 17.425], [8.792, 9.203, 19.296], [8.899, 6.071, 18.434], [3.565, 9.906, 18.862], [1.977, 0.688, 18.974], [10.472, 4.853, 18.805], [0.056, 4.705, 20.957], [0.054, 7.429, 21.152], [0.064, 9.956, 20.953], [0.1, 8.517, 17.331], [1.812, 9.911, 22.908], [5.23, 7.538, 16.957], [3.556, 4.706, 20.959], [5.519, 2.418, 17.701], [0.057, 2.18, 21.151], [7.239, 4.98, 18.886], [1.883, 8.668, 19.269], [3.557, 7.426, 21.154], [8.805, 4.665, 22.913], [5.139, 7.16, 14.839], [7.061, 7.424, 21.146], [1.633, 2.138, 17.654], [8.959, 7.81, 16.404], [1.61, 5.94, 18.609], [1.811, 1.853, 22.96], [3.56, 0.707, 22.535], [7.364, 1.478, 14.393], [8.803, 7.109, 22.972], [3.908, 0.11, 14.028], [4.991, 0.767, 18.651], [9.799, 6.03, 15.855], [3.563, 9.951, 20.954], [7.058, 5.959, 22.541], [8.806, 3.295, 21.439], [7.077, 3.726, 17.343], [1.107, 10.156, 14.069], [3.75, 8.33, 12.703], [8.858, 3.517, 19.305], [7.056, 0.709, 22.54], [8.807, 8.545, 21.437], [10.266, 1.089, 17.86], [1.805, 4.661, 22.913], [8.811, 9.918, 22.905], [5.286, 3.757, 19.285], [8.783, 2.441, 17.17], [1.806, 8.542, 21.437], [8.515, 3.447, 15.214], [0.129, 3.538, 17.242], [3.876, 9.036, 17.077], [5.305, 1.858, 22.967], [5.306, 3.297, 21.439], [5.31, 8.543, 21.438], [1.801, 7.104, 22.966], [7.058, 9.955, 20.956], [0.052, 5.957, 22.542], [6.965, 9.941, 18.777], [1.785, 3.495, 19.31], [1.808, 3.295, 21.437], [3.554, 5.957, 22.544], [7.548, 6.734, 15.045], [8.805, 1.858, 22.966], [7.058, 4.702, 20.958], [0.192, 9.875, 18.816], [7.105, 8.649, 17.139], [7.333, 1.335, 18.26], [5.993, 6.315, 18.29], [2.947, 3.02, 13.602], [2.494, 9.882, 15.149], [5.549, 1.978, 15.674], [6.586, 3.678, 12.126], [1.942, 7.472, 17.359], [8.733, 5.201, 14.687], [3.272, 7.031, 14.147], [5.58, 2.297, 13.154], [5.143, 9.495, 12.897], [8.318, 0.956, 15.952], [3.67, 6.261, 17.262], [3.108, 6.945, 11.299], [4.288, 1.946, 14.266], [2.372, 0.874, 16.23], [9.245, 5.842, 13.039], [9.353, 0.61, 13.424], [6.519, 10.226, 13.906], [2.233, 8.091, 15.399]]}, "structure_after_r2SCAN": {"cell_angstrom": [10.5, 10.5, 28.0], "elements": "Si O O O O Si Si O O O Si O Si O O Si Si O Si Si O O O O O O O Si O O Si O O O O O O O Si O Si Si O O Si O Si O O O O Si O O O O Si O O O Si O O Si O O Si O O Si Si Si O Hf Hf O O O O O O O O Hf O Hf O O O O O Hf O Hf O Hf O O O O O Hf Hf O O Hf Hf O O O O O Hf Hf O O O O Hf Hf O O O O Hf Hf O O O O Hf Hf O O Hf Hf O Hf Hf O O O Hf O O O O Ti O Mg Mg Ti Mg O Ti O O Mg Ti O O O O O", "tags": "00000101101101110010101010110010110000110110010101101101111000011010010022122212111111222121212112212111221211122211112212211211122222211221221111111111111111111111", "positions_angstrom": [[2.89, 8.423, 5.603], [7.888, 6.806, 5.952], [8.286, 2.009, 6.93], [9.665, 8.575, 5.455], [4.387, 8.602, 5.028], [9.024, 1.504, 11.964], [6.776, 9.222, 8.485], [4.17, 3.408, 9.549], [0.767, 4.535, 12.913], [8.072, 8.752, 7.621], [10.213, 9.752, 13.571], [9.726, 7.594, 9.926], [1.938, 3.24, 6.67], [7.0, 0.194, 9.061], [6.565, 5.205, 13.348], [9.068, 6.117, 9.686], [1.843, 8.073, 8.145], [3.144, 2.26, 6.191], [6.573, 6.725, 13.795], [1.388, 6.0, 6.145], [6.222, 2.228, 10.38], [4.971, 0.527, 5.438], [1.084, 6.861, 11.578], [1.742, 9.541, 5.246], [9.982, 5.065, 10.535], [8.966, 5.626, 8.14], [7.585, 6.015, 10.391], [10.555, 5.644, 11.953], [0.643, 9.047, 7.603], [0.4, 2.81, 6.366], [0.539, 0.967, 9.847], [2.182, 4.626, 5.908], [4.932, 6.286, 10.653], [8.099, 2.663, 12.585], [7.006, 9.18, 5.193], [5.868, 2.868, 5.882], [1.496, 6.551, 7.677], [10.315, 5.756, 5.848], [0.468, 8.344, 10.758], [6.463, 8.24, 9.706], [8.16, 8.385, 6.027], [6.601, 0.636, 10.542], [7.96, 0.45, 11.34], [10.125, 0.452, 5.976], [8.85, 5.644, 6.516], [2.071, 1.559, 9.898], [0.329, 9.528, 6.066], [1.981, 8.077, 9.761], [4.987, 1.571, 7.942], [10.236, 1.839, 10.994], [3.2, 5.54, 12.909], [9.874, 1.693, 6.947], [0.457, 9.923, 10.161], [5.376, 10.323, 11.194], [2.157, 7.042, 5.168], [6.537, 7.649, 12.352], [6.327, 6.995, 10.754], [2.264, 3.961, 11.004], [9.409, 8.963, 14.689], [5.635, 9.435, 7.358], [4.702, 1.822, 6.349], [6.578, 3.609, 8.244], [3.113, 8.473, 7.22], [2.347, 4.219, 12.629], [10.455, 8.894, 12.251], [1.97, 3.516, 8.255], [2.586, 3.092, 9.687], [10.328, 1.296, 8.432], [8.047, 4.34, 6.052], [5.478, 2.708, 8.991], [7.188, 3.207, 6.774], [5.518, 9.542, 5.745], [3.748, 2.499, 20.719], [0.247, 1.029, 22.112], [3.696, 5.192, 18.252], [7.243, 2.498, 20.724], [5.492, 4.986, 22.489], [5.498, 7.427, 22.54], [5.441, 9.003, 18.857], [5.499, 10.236, 22.485], [3.78, 3.561, 17.021], [8.977, 9.499, 18.852], [8.949, 6.429, 18.08], [3.708, 10.25, 18.456], [2.16, 1.03, 18.58], [10.678, 5.198, 18.345], [0.244, 5.026, 20.532], [0.242, 7.75, 20.727], [0.252, 10.278, 20.528], [0.312, 8.806, 17.018], [2.0, 10.233, 22.483], [5.324, 7.834, 16.794], [3.744, 5.027, 20.534], [5.737, 2.653, 17.343], [0.245, 2.501, 20.726], [7.349, 5.237, 18.474], [2.068, 9.0, 18.878], [3.745, 7.748, 20.73], [8.993, 4.986, 22.488], [5.368, 7.393, 14.708], [7.249, 7.746, 20.721], [1.893, 2.494, 17.25], [9.097, 7.977, 16.343], [1.844, 6.246, 18.296], [1.999, 2.174, 22.536], [3.748, 1.028, 22.11], [7.208, 1.33, 14.146], [8.991, 7.43, 22.547], [3.898, 0.102, 13.741], [5.238, 0.996, 18.308], [10.156, 6.293, 15.78], [3.751, 10.272, 20.529], [7.246, 6.28, 22.116], [8.994, 3.616, 21.014], [7.211, 4.021, 16.908], [1.094, 10.43, 14.094], [3.81, 8.22, 12.594], [9.023, 3.883, 18.859], [7.244, 1.031, 22.115], [8.995, 8.866, 21.012], [10.528, 1.368, 17.34], [1.993, 4.982, 22.488], [8.999, 10.239, 22.48], [5.508, 3.945, 18.931], [9.004, 2.703, 16.798], [1.994, 8.864, 21.012], [8.987, 3.748, 15.026], [0.387, 3.843, 16.883], [3.885, 9.267, 16.699], [5.493, 2.179, 22.542], [5.494, 3.618, 21.014], [5.498, 8.864, 21.013], [1.989, 7.425, 22.542], [7.246, 10.276, 20.531], [0.24, 6.278, 22.118], [7.127, 10.267, 18.404], [2.0, 3.8, 18.896], [1.996, 3.616, 21.012], [3.742, 6.278, 22.119], [7.757, 6.793, 14.972], [8.993, 2.179, 22.541], [7.246, 5.024, 20.533], [0.38, 10.217, 18.414], [7.196, 8.833, 16.873], [7.556, 1.67, 18.001], [5.726, 6.372, 18.138], [2.84, 2.979, 13.539], [2.583, 9.983, 14.946], [5.608, 1.888, 15.471], [6.515, 3.734, 12.132], [2.065, 7.736, 17.014], [9.11, 5.449, 14.579], [3.458, 6.971, 14.182], [5.485, 2.293, 13.062], [5.154, 9.39, 12.74], [8.318, 1.221, 15.687], [3.736, 6.513, 16.665], [3.176, 6.857, 11.263], [4.159, 1.903, 14.207], [2.802, 1.21, 15.868], [9.325, 6.109, 12.866], [9.353, 0.641, 13.299], [6.486, 10.049, 13.848], [2.255, 8.229, 15.056]]}, "run_times": ["melt and quench of 2 cells with the learned potential PET-MAD, 64 runs (164 atoms): 3,174 to 5,339 s each on 4 vCPUs (AMD EPYC, Intel Xeon).", "r²SCAN relaxation, 128 runs (164 atoms): 105 to 850 s each on 16 vCPUs (AMD EPYC, Intel Xeon).", "HSE06 single point, 4 runs (164 atoms): 424 to 1,184 s each on 16 vCPUs (AMD EPYC, Intel Xeon)."]}